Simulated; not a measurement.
{"formula": "BaNi2(PO4)2", "space_group": "R-3", "property": "pair of antisites", "of": {"defect": "Ba and Ni on each other's sites", "ends_as": "another defect, in which an exchanged atom lies far from the site that it was given", "charge": 0}, "method": {"name": "r²SCAN+U (U = 2.4 eV on Ni) supercell, relaxed in a fixed cell", "program": "dft", "known_error": "It wasn't checked against measurement; in our tests larger cells changed it by up to 0.52 eV, and may change it by more where the two atoms aren't neighbours or leave their sites."}, "notes": ["Two nearby atoms of unlike elements, from among Ba and Ni, were exchanged in an antiferromagnetic supercell of 91 atoms that repeats every 10.7 Å, and all atoms were relaxed in the fixed cell.", "Only the neutral defect was calculated, though in a crystal with a gap a charged one may cost less.", "The remaining notes are on the crystal's structure and ground state.", "In our tests on oxides of divalent Mn or Ni, the gap in r²SCAN with a U was mostly too narrow, by up to 1.8 eV.", "r²SCAN+U can choose the wrong magnetic order, or give one to a crystal that really has none."], "caution": "Some of these results are doubtful; see the notes after them.", "structure": {"cell": {"a": 4.809, "c": 23.379}, "sites": [["Ba", "3a", 0, 0, 0], ["Ni", "6c", 0, 0, 0.1688], ["P", "6c", 0, 0, 0.4268], ["O", "6c", 0, 0, 0.362], ["O", "18f", 0.0088, 0.3111, 0.5517]], "relaxed_in": "r²SCAN+U (U = 2.4 eV on Ni)", "starting_structure": "a measured one from the Crystallography Open Database"}, "values": {"energy_to_exchange_two_nearby_atoms_eV": 6.76}, "ground_state": {"method": "r²SCAN+U", "program": "dft", "energy_above_hull_meV_per_atom": 0, "magnetic_order": "antiferromagnetic"}, "notes_on_the_results": {"notes": ["The pair is Ba–Ni (3.95 Å), whose exchange takes 6.76 eV.", "The exchanged Ni ends 1.5 Å from the site that it was given, so the energy is that of what the swap turns into, and not of a plain pair of antisites. The distances that shorten by 0.4 Å or more, to under 3.6 Å, are 3 Ni–O from 2.86 to 2.01 Å, 1 Ni–O from 3.15 to 2.16 Å, 1 Ni–P from 3.53 to 2.73 Å, 1 Ni–P from 3.53 to 2.88 Å, 1 Ni–P from 3.53 to 3.05 Å, 1 Ni–Ni from 4.74 to 3.59 Å and 6 more, which may include new bonds. One Ni atom moves by 1.5 Å.", "The exchanged atoms' moments: Ni +1.7 μB, against +1.7 on its own site. Each is counted in a sphere whose size follows the atom's shortest bond, so part of a change can come from that. The crystal's gap in r²SCAN+U is 4.33 eV, and the swap leaves 1.0 empty states in it, about 2.6 eV above the valence band, and 1.0 empty states in it, about 3.2 eV above the valence band, and 4.0 empty states in it, about 3.9 eV above the valence band. Further empty levels lie down to about 0.2 eV under the conduction band, and its filled levels lie up to about 0.2 eV above the valence band.", "With a U, electrons can settle in several states. Those beside the swap weren't fully searched, and no start moved an electron between atoms, so a lower state may have been missed.", "A learned potential (PET-OMat) gave DFT its first guess. It also pushed the atoms around this pair to look for other minima, and the lowest that it reached in that way led DFT to the form that counts. Also relaxed: the same pair from its first guess, 1.19 eV higher."]}, "run_times": {"this_property": ["The learned potential PET-OMat, relaxations of a supercell with an antisite pair (91 atoms, 1 defect position): 80 s on 16 vCPUs (Intel Xeon).", "r²SCAN+U relaxation in a fixed cell, 3 runs (91 atoms, 9 k-points, spin-polarised): from 2.4 min to 2.9 min (both of those: 6 steps) on 16 vCPUs (Intel Xeon), summing to 7.8 min.", "r²SCAN+U single point, 3 runs (91 atoms, spin-polarised): from 70 s (9 k-points) to 5.0 min (3×3×3 k-mesh) on 16 vCPUs (Intel Xeon), summing to 7.9 min.", "r²SCAN+U single point, 2 runs (13 atoms, spin-polarised): 9 s (63 k-points) and 38 s (189 k-points) on 4 vCPUs.", "Together these used 4.6 vCPU-hours.", "Its runs, timed or not, include those on the perfect crystal."]}}